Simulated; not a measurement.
{"formula": "Co3Ni2Pd", "space_group": "C2/m", "property": "electric field gradients and quadrupole couplings", "method": {"name": "r²SCAN", "program": "our DFT code", "known_error": "In our tests on 74 crystals, none a known magnet or with a U, 83 quadrupole couplings lay typically 10% from the measured ones, but small ones can be far off, and in four salts with nearly degenerate d orbitals Fe's Mössbauer splittings were mostly 1.6 to 3 times too large."}, "notes": ["The gradients are for atoms at rest. Vzz is the tensor's principal value of largest size. A coupling is the size of eQVzz/h, for the isotope's tabulated quadrupole moment Q (Stone, IAEA, INDC(NDS)-0833, 2021). A site's number counts its element's sites in the structure's order.", "The gradients are those of the magnetic state, whose order, uneven filling of the orbitals or slight distortion can give a site a gradient or an asymmetry that the structure's symmetry forbids. Where it makes a site's atoms differ, the largest is given. An NQR line leaves out the hyperfine field of that order, which would split it.", "The remaining notes are on the crystal's structure and ground state.", "r²SCAN puts the magnetic metals Cr, Fe and Co too low in energy beside many of their compounds, so one that has been made can seem unstable, most of all where that element is among its competing phases.", "r²SCAN can give a metal moments that are too large, or that the real one lacks, and can choose the wrong order."], "caution": "Some of these results are doubtful; see the notes after them.", "structure": {"cell": {"a": 7.97, "b": 3.627, "c": 10.061, "beta": 108.96}, "sites": [["Co", "4i", 0.1618, 0, 0.044], ["Co", "4i", 0.1644, 0, 0.5378], ["Co", "4i", 0.1796, 0, 0.304], ["Ni", "4i", 0.4913, 0, 0.6176], ["Ni", "4i", 0.4958, 0, 0.878], ["Pd", "4i", 0.1581, 0, 0.7898]], "relaxed_in": "r²SCAN", "starting_structure": "a calculated one from the Alexandria database"}, "values": {"sites": {"Co1": {"Vzz_1e21_V_per_m2": 3.22, "asymmetry": 0.51, "Vzz_axis": "at 31° to its shortest bond (to Co)", "isotope": "59Co", "quadrupole_coupling_size_MHz": 32.7, "highest_NQR_line_MHz": 6.81}, "Co2": {"Vzz_1e21_V_per_m2": 0.99, "asymmetry": 0.64, "Vzz_axis": "at 34° to its shortest bond (to Co)", "isotope": "59Co", "quadrupole_coupling_size_MHz": 10.1, "highest_NQR_line_MHz": 2.06}, "Co3": {"Vzz_1e21_V_per_m2": 2.97, "asymmetry": 0.1, "Vzz_axis": "at 53° to its shortest bond (to Co)", "isotope": "59Co", "quadrupole_coupling_size_MHz": 30.1, "highest_NQR_line_MHz": 6.45}, "Ni1": {"Vzz_1e21_V_per_m2": 0.52, "asymmetry": 0.07, "isotope": "61Ni", "quadrupole_coupling_size_MHz": 2.05, "highest_NQR_line_MHz": 1.03}, "Ni2": {"Vzz_1e21_V_per_m2": -1.16, "asymmetry": 0.58, "isotope": "61Ni", "quadrupole_coupling_size_MHz": 4.54, "highest_NQR_line_MHz": 2.39}, "Pd": {"Vzz_1e21_V_per_m2": null}}}, "ground_state": {"method": "r²SCAN", "program": "our DFT code", "energy_above_hull_meV_per_atom": 63, "magnetic_order": "ferromagnetic"}, "notes_on_the_results": {"notes": ["In 10²¹ V/m², Vzz comes out as −0.36 (asymmetry 0.68) at Pd. That isn't given as a value, since it changes much with the k-points.", "By Löwdin's projections, Co1's d orbitals hold 7.71 electrons, and dxy + dx²−y² − (dxz + dyz)/2 − dz² is +0.10, with z along the axis of Vzz; Co2's d orbitals hold 7.73 electrons, and dxy + dx²−y² − (dxz + dyz)/2 − dz² is +0.03, with z along the axis of Vzz; Co3's d orbitals hold 7.70 electrons, and dxy + dx²−y² − (dxz + dyz)/2 − dz² is +0.10, with z along the axis of Vzz. These counts move charge from anions to cations, so they compare only between sites with like neighbours, and to about 0.03 electron. A positive imbalance makes Vzz more positive, but uneven p orbitals, which aren't counted, often outweigh it.", "The gradient at Ni1 and Ni2 is less sure than the known error says. In our repeats of gradients over 0.3 × 10²¹ V/m² that passed our other checks, our DFT code's and VASP's sizes differed by over a quarter at 17 of 48 sites of Ni and 12 of 44 of Ir, against 4% of all others.", "At Ni1 and Ni2, a coarser mesh of k-points may change the gradient by up to a quarter, or by 0.04 × 10²¹ V/m² where it is small."]}, "run_times": {"this_property": ["Our DFT code, r²SCAN single point with electric field gradients, 2 runs (12 atoms, spin-polarised): 70 s (735 k-points) and 2.8 min (1,620 k-points) on 16 vCPUs (AMD EPYC).", "Our DFT code, r²SCAN single point (12 atoms, 735 k-points, spin-polarised): 1.8 min on 16 vCPUs (AMD EPYC).", "Together these used 92 vCPU-minutes."]}}